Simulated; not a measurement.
{"property": "XPS core-level shifts at a defect", "host": "rhombohedral LaAlO₃", "formula": "LaAlO3", "space_group": "R-3c", "defect": "Cu on a site of Al", "symbol": "Cu_Al(-2)", "charge": -2, "series": ["Core-level shifts of the host's atoms around a guest on a site of Al in rhombohedral LaAlO₃"], "method": "Every value is calculated by DFT, and not measured, in the plane-wave PAW program VASP 6.6.1. The cell has 160 sites, on a lattice from r²SCAN in our DFT code, with one mean-value k-point, a cutoff of 410 eV, a finer grid for the density than usual and the PAW files Al_GW, Cu, La and O. The start is the lowest state of this charge in an earlier search of many sites, shapes and spins, in r²SCAN and HSE06. Its relaxation is in the meta-GGA r²SCAN, as a closed shell. That state's bonds, charges and core levels are used to choose at most three atoms, within 5.5 Å of the defect. On that structure, r²SCAN, the screened hybrid HSE06 and the GGA PBEsol give each one's binding energy as the difference of two total energies (ΔSCF), without and with a whole core hole. Its electron leaves the cell, the valence electrons relax, and the atoms and the other core electrons are held. The hole has no spin, and there is no spin–orbit coupling. Such an energy holds a constant of the PAW file, so only its shift is given, from a reference in the same supercell. Our own code aligns each cell with the perfect one by its far atoms' core levels, and takes out the potential of a charged defect's images, as Kumagai and Oba's point charges (Phys. Rev. B 89, 195205) in the crystal's calculated static permittivity. Bader charges are from critic2, with the smooth valence density summed in the whole density's basins, so they can differ from all-electron ones. The warm-ups start from neutral atoms' density, which in a charged cell draws a harmless warning from VASP's mixer (BRMIX).", "definitions": "A positive shift is to a higher binding energy. It's that between two peaks of one sample, with one Fermi level, in the limit of few defects. A defect that moves the Fermi level also moves all the peaks together, which isn't counted. A charged defect's own potential is counted, with no screening by free carriers or by a nearby defect of the other sign. The initial-state part is from the Kohn–Sham core level in the ground state, and the screening part is the rest, which is negative where the electrons screen the hole better than at the reference. The final state is the one that an SCF with a closed shell reached, and there are no satellites, widths or intensities. Few atoms lie beside a dilute defect, so a shift doesn't show that its peak could be seen. A small v is a vacancy.", "lab_check": "This method missed its lab check, whose mark was a mean miss of 25%. On 36 shifts of a host's atom with one or two known bonds changed, r²SCAN's mean miss was 0.63 eV, or 56% of the measured shifts' mean size (59% in HSE06 and 52% in PBEsol). Of the 34 that were measured at 0.3 eV or more, it gave 33 the right sign and 1 almost no shift, but it gave the smaller shift of Si–H in silicon the wrong sign. All are lines of O, C, Si, Ge or As, so no metal's line was checked, and none was measured at a lone defect in a bulk crystal. They are of the same bond at a surface, at an interface or in a film, where its strain, screening and charge differ. Our shift was too large in 13 of the 14 where our defect was charged (mostly O–H), and too small in 15 of the 22 where it was neutral. On 6 shifts between two forms of a guest, mostly in heavily doped or implanted samples, r²SCAN's mean miss was 2.55 eV (89%), with every sign right. Most of that miss is from two shifts in SiO₂ between forms of opposite charge, which it made about 2.5 times too large.", "known_error": "In our tests in r²SCAN, a cell about twice as large moved 35 shifts at 16 charged defects by a mean 0.02 eV (1.5% of their mean size) and at most 0.08, and 12 shifts at 6 neutral ones by a mean 0.04 eV (6%) and at most 0.15, at a deep defect in silicon. A cutoff of 600 eV with harder PAW files for the light elements moved 20 shifts by a mean 0.01 eV (0.7%). Like atoms' core levels in the perfect cells differ by up to 0.04 eV, and mostly by under 0.01, so a shift of under 0.1 eV means little. Searching 47 defects again, with three times the random moves, found a state that was over 0.1 eV lower at 5 of their 154 stable charges (3%), all in oxides.", "notes": ["Cu's own line isn't given, as this defect is the reference for Cu's other forms in this crystal.", "In our tests on a few gas molecules, the frozen core of this PAW file for Al put two Al 2p shifts a mean 0.15 eV (12%) off all-electron ΔSCF's in PySCF."], "lines": [{"line": "O 1s", "atom": "O5", "which": "the O whose bonds the defect changes most, or one of several such, which is on or near a site of its own, 2.1 Å from the nearest part of the defect", "neighbours_in_r²SCAN": "1 Al at 1.80 Å, 1 Cu at 2.08 Å and 4 La at 2.40 to 2.88 Å", "Bader_charge_in_r²SCAN_e": -1.47, "against": "the line of O in the perfect crystal", "shift_eV": {"r²SCAN": -0.84, "HSE06": -0.89, "PBEsol": -0.77}, "agreement_between_methods": "The three methods agree on the sign. They span 0.12 eV, or 14% of their mean size.", "parts_in_r²SCAN_eV": {"initial_state": -0.59, "screening": -0.25}, "alignment_and_images_included_in_r²SCAN_eV": -0.24, "reference_sites_in_r²SCAN": [{"neighbours": "2 Al at 1.90 Å and 4 La at 2.52 to 2.85 Å", "Bader_charge_e": -1.56}]}, {"line": "Al 2p", "atom": "Al18", "which": "of the Al at and around the defect, the one with the largest initial-state shift, which is on or near a site of its own, 3.9 Å from the nearest part of the defect", "neighbours_in_r²SCAN": "6 O at 1.80 to 1.93 Å", "Bader_charge_in_r²SCAN_e": 2.52, "against": "the line of Al in the perfect crystal", "shift_eV": {"r²SCAN": -0.49, "HSE06": -0.51, "PBEsol": -0.47}, "agreement_between_methods": "The three methods agree on the sign. They span 0.04 eV, or 8% of their mean size.", "parts_in_r²SCAN_eV": {"initial_state": -0.43, "screening": -0.06}, "alignment_and_images_included_in_r²SCAN_eV": -0.23, "reference_sites_in_r²SCAN": [{"neighbours": "6 O at 1.90 Å", "Bader_charge_e": 2.52}]}], "structure_in_r²SCAN": {"shape": "One Cu lies on a 6-fold site of Al, with 6 O at 2.08 to 2.09 Å.", "largest_force_eV_per_Å": 0.02, "triplet_above_the_closed_shell_at_this_structure_and_k_point_eV": 2.13, "nearest_and_most_shifted_atoms": {"columns": "atom, x, y and z (Å from the defect's middle), Bader charge (e), and initial-state shift (eV; Al 2p, La 3d and O 1s) from its own site in the perfect crystal, or for one of the defect's own atoms from its reference", "rows": ["Cu1 0.000 0.000 0.000 +0.79 –", "O2 0.245 -1.688 -1.191 -1.47 -0.58", "O3 -1.599 0.644 -1.165 -1.47 -0.58", "O4 1.340 1.071 -1.179 -1.46 -0.58", "O5 -0.244 1.686 1.200 -1.47 -0.59", "O6 1.597 -0.644 1.174 -1.47 -0.58", "O7 -1.340 -1.069 1.188 -1.46 -0.58", "La8 0.002 -0.001 -3.154 +2.13 -0.27", "La9 -0.001 0.001 3.161 +2.13 -0.25", "La10 -2.634 -1.518 -1.053 +2.13 -0.34", "La11 2.634 -1.520 -1.050 +2.13 -0.36", "La12 2.632 1.518 1.060 +2.13 -0.34", "La13 -2.633 1.520 1.058 +2.13 -0.36", "La14 0.002 -3.041 1.057 +2.13 -0.35", "La15 -0.004 3.044 -1.051 +2.13 -0.35", "Al16 2.725 1.583 -2.214 +2.52 -0.43", "Al17 0.007 -3.151 -2.216 +2.52 -0.43", "Al18 -0.007 3.151 2.224 +2.52 -0.43"]}, "primitive_cell_Å": ["-2.6844 1.5498 4.3704", "-2.6844 -1.5498 -4.3704", "0.0000 -3.0997 4.3704"], "supercell_matrix": [[-1, 1, -1], [-1, 1, 3], [3, 1, -1]], "nearest_image_Å": 13.1}, "run_times": ["r²SCAN relaxation in VASP, with core levels and a triplet's single point (160 atoms): 7,295 s on 16 vCPUs (AMD EPYC).", "r²SCAN relaxation of the perfect cell in VASP, with core levels (160 atoms): 553 s on 16 vCPUs (AMD EPYC).", "r²SCAN single point in VASP, and its Bader charges in critic2, 2 runs (160 atoms): 594 to 916 s each on 16 vCPUs (Intel Xeon).", "r²SCAN single points without a core hole and with each, in VASP, from a semilocal warm-up, 3 runs (160 atoms): 522 to 2,116 s each on 16 vCPUs (AMD EPYC).", "HSE06 single point without a core hole, in VASP, from a semilocal warm-up, 2 runs (160 atoms): 2,203 to 2,710 s each on 16 vCPUs (AMD EPYC).", "HSE06 single point with a core hole, in VASP, from a semilocal warm-up, 4 runs (160 atoms): 1,713 to 3,276 s each on 16 vCPUs (AMD EPYC).", "PBEsol single points without a core hole and with each, in VASP, from a semilocal warm-up, 3 runs (160 atoms): 415 to 1,223 s each on 16 vCPUs (AMD EPYC).", "PBEsol single point without a core hole, in VASP, from a semilocal warm-up (160 atoms): 261 s on 16 vCPUs (AMD EPYC)."]}